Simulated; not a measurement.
{"formula": "La3ZnAlS7", "space_group": "P6_3", "property": "second-order optical susceptibility", "method": {"name": "r²SCAN perturbation theory to third order, for the electrons at low frequency with the ions held", "program": "The DFT code for the response for the crystal's structure, with our own scripts for the figures over directions", "known_error": "In our tests on 17 crystals with gaps over 1.5 eV in r²SCAN, a main entry was typically 15% from the one measured with infrared light and at worst 3 times it, in NaNO₂, and small entries were far rougher."}, "notes": ["The response has local fields but no excitons, and keeps r²SCAN's own gap, which is about 2.7 eV on its k-mesh, though a mesh can miss the band edges.", "d is half of χ⁽²⁾, in Voigt's notation with x along a and z along c. Symmetry, and Kleinman's at low frequency, gives the entries that aren't listed, and all change sign in the inverted crystal.", "A powder's d is Kurtz and Perry's root mean square over orientations, which ignores phase matching. The largest d is a size, without its sign.", "Miller's ratio is the powder's d over the cube of the mean linear susceptibility.", "The remaining notes are on the crystal's structure and ground state.", "The gap in r²SCAN is typically 20 to 30% too narrow, by our tests."], "caution": "The crystal's structure or ground state is in some doubt; see the notes after the results.", "structure": {"cell": {"a": 10.277, "c": 6.118}, "sites": [["La", "6c", 0.1377, 0.3752, 0], ["Zn", "2a", 0, 0, 0.0635], ["Al", "2b", "1/3", "2/3", 0.4189], ["S", "2b", "1/3", "2/3", 0.7827], ["S", "6c", 0.0927, 0.2486, 0.5334], ["S", "6c", 0.1037, 0.5831, 0.2723]], "relaxed_in": "r²SCAN", "starting_structure": "a calculated one from the Materials Project"}, "values": {"powder_d_pm_per_V": 2.65, "largest_d_with_pump_and_harmonic_polarised_alike_pm_per_V": 3.02, "light_polarised_for_that_d": "at θ = 58° from z, at any φ", "d_pm_per_V": {"d31": -2.81, "d33": 1.35}, "refractive_indices_for_light_polarised": {"across c": 2.507, "along c": 2.417}, "miller_ratio_pm_per_V": 0.019}, "ground_state": {"method": "r²SCAN", "program": "dft", "energy_above_hull_meV_per_atom": 7, "magnetic_order": "none"}, "notes_on_the_results": {"notes": ["The structure was relaxed with older ones.", "The remaining notes are on the crystal's structure and ground state.", "The crystal's relaxation moved far from the starting structure."]}, "run_times": {"this_property": ["r²SCAN DFPT Raman tensors and χ⁽²⁾ with their ground state (24 atoms, 36 k-points, further k-points of its own for the field's response): 3.6 min on 16 vCPUs (Intel Xeon)."]}}